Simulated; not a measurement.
{"formula": "Mn6Ni16P7", "space_group": "Fm-3m", "property": "altermagnetism and spin splitting", "method": {"name": "r²SCAN", "program": "dft", "known_error": "Its classing of a given order agreed with a second analysis for all 137 antiferromagnets in our tests, so it is as sure as the calculated order and structure."}, "notes": ["The remaining notes are on the crystal's structure and ground state.", "r²SCAN can give a metal moments that are too large, or that the real one lacks, and can choose the wrong order."], "caution": "The crystal's structure or ground state is in some doubt; see the notes after the results.", "values": {"is_altermagnet": false, "largest_spin_moment_within_a_sphere_μB": 3.81, "best_other_order_less_best_altermagnet_meV_per_magnetic_atom": -75}, "structure": {"cell": {"a": 10.914}, "sites": [["Mn", "24e", 0.3084, 0, 0], ["Ni", "32f", 0.1169, 0.1169, 0.1169], ["Ni", "32f", 0.3353, 0.3353, 0.3353], ["P", "4a", 0, 0, 0], ["P", "24d", 0, 0.25, 0.25]], "relaxed_in": "r²SCAN", "starting_structure": "a measured one from the Crystallography Open Database"}, "ground_state": {"method": "r²SCAN", "program": "dft", "energy_above_hull_meV_per_atom": 0, "magnetic_order": "antiferromagnetic"}, "notes_on_the_results": {"notes": ["In the calculated order, spins are opposed in 2/3 of the Mn–Mn pairs at 2.96 Å and in none at 4.18 Å. The real crystal's pattern can be another.", "It isn't an altermagnet, since a translation takes one spin's atoms to the other's, which makes the two spins' bands the same at every k-point. Of the orders that were searched, the best altermagnet lies 75 meV per Mn higher. That compares the best order of each sort on the structure and k-points of the search's rougher runs, and so leaves out what each gains by relaxing.", "The remaining notes are on the crystal's structure and ground state.", "In its magnetic order, a distortion strains the crystal by up to 0.3% and shifts atoms by up to 0.08 Å, which is averaged out in the structure that is given."]}}